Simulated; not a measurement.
{"material": "amorphous Ge₅Te₈₉Se₆", "nominal_atomic_percent": {"Ge": 5.0, "Se": 6.0, "Te": 89.0}, "how_its_cells_were_made": "A learned potential (a NEP) cooled 6 melts of about 100 atoms (starting temperature 1200 K) at 0.7 K/ps, under 0.3 GPa, and another, PET-MAD, annealed them. VASP, in r²SCAN+rVV10 without spin, then relaxed each glass's atoms and volume at 0 K. The melts were cooled under a load, which was chosen to bring six trial glasses near their measured densities. So fast a quench leaves more disorder than a real glass has, and the composition may really crystallise or unmix.", "cell": "Number 2 of 6. One cell's values scatter about the glass's.", "atoms_in_the_cell": {"Ge": 5, "Se": 6, "Te": 89}, "structure": {"method": "A learned potential's quench, last relaxed in r²SCAN+rVV10 by our DFT code.", "cubic_cell_side_angstrom": 15.351, "positions_angstrom": {"Ge": [[0.12, 10.54, 12.46], [8.2, 9.01, 11.58], [7.4, 5.96, 13.41], [12.36, 9.91, 7.11], [4.64, 3.84, 2.62]], "Se": [[6.04, 9.56, 12.42], [9.6, 10.87, 11.98], [8.39, 8.33, 9.32], [5.19, 3.68, 0.3], [10.55, 8.61, 6.41], [9.29, 7.31, 12.87]], "Te": [[2.75, 0.54, 12.17], [8.28, 3.57, 13.95], [13.93, 5.39, 14.9], [1.78, 4.75, 8.2], [8.26, 11.49, 14.14], [5.89, 2.86, 8.52], [8.64, 1.12, 10.52], [5.67, 5.98, 11.43], [1.76, 6.98, 2.88], [5.71, 12.09, 11.7], [0.58, 11.67, 6.6], [13.8, 3.28, 8.24], [0.94, 13.13, 4.19], [3.56, 11.47, 9.96], [2.42, 14.24, 8.09], [10.47, 7.64, 1.28], [5.19, 1.1, 0.38], [3.16, 1.35, 7.0], [10.99, 13.7, 8.62], [0.1, 1.3, 14.26], [0.5, 0.44, 9.42], [6.65, 12.83, 1.94], [13.99, 0.08, 7.3], [9.33, 0.22, 14.62], [11.84, 12.25, 5.98], [8.01, 5.75, 6.67], [14.27, 5.99, 8.93], [7.7, 0.69, 1.54], [4.82, 14.93, 10.51], [4.32, 0.54, 4.63], [11.03, 1.39, 5.33], [15.25, 0.49, 4.84], [3.72, 3.21, 11.85], [3.35, 9.74, 14.98], [11.72, 3.81, 4.09], [8.51, 6.52, 4.06], [2.94, 8.88, 10.69], [10.97, 14.89, 3.1], [12.65, 0.55, 12.55], [0.91, 4.0, 14.24], [5.04, 4.89, 6.29], [4.69, 13.11, 0.02], [12.07, 3.12, 11.78], [0.35, 4.47, 2.58], [2.42, 14.39, 1.1], [8.33, 14.31, 6.21], [1.85, 12.5, 12.71], [0.25, 13.24, 14.94], [4.32, 12.86, 5.62], [3.78, 10.07, 5.9], [2.48, 2.55, 3.34], [10.96, 4.16, 14.08], [10.36, 13.01, 15.08], [4.56, 6.29, 3.56], [1.43, 4.53, 10.98], [12.05, 0.69, 0.87], [15.28, 10.55, 2.53], [3.91, 6.72, 8.11], [0.64, 8.5, 14.05], [10.91, 5.96, 7.2], [13.39, 12.65, 9.52], [14.45, 7.96, 1.71], [14.68, 9.24, 6.15], [10.91, 2.99, 8.12], [6.26, 6.84, 0.26], [14.41, 3.85, 5.14], [3.31, 9.86, 2.45], [12.74, 11.62, 2.01], [6.55, 2.64, 4.01], [3.76, 7.01, 14.5], [6.1, 9.06, 8.43], [6.61, 0.79, 12.33], [11.62, 6.56, 9.84], [14.83, 1.06, 1.69], [8.7, 4.09, 2.73], [13.68, 7.15, 12.83], [9.32, 9.91, 3.08], [7.6, 4.64, 9.92], [0.22, 9.44, 10.08], [6.26, 13.18, 7.62], [12.24, 7.16, 3.32], [12.37, 10.07, 9.77], [9.12, 11.43, 5.69], [12.18, 10.12, 15.13], [13.25, 11.79, 13.1], [6.48, 9.98, 2.49], [8.26, 2.1, 6.93], [6.45, 9.38, 5.49], [10.34, 14.45, 11.36]]}}, "density": {"method": "The volume that VASP's r²SCAN+rVV10 gave after the learned potential's quench.", "known_error": "It was about 4% under the measured density in 32 chalcogenide glasses and films.", "g_per_cm3": 5.6}, "thermal_conductivity": {"method": "Calculated by the harmonic theory of Allen and Feldman, in r²SCAN+rVV10 without spin, by our plane-wave PAW DFT code. That relaxed the cell's atoms again at its volume, to 0.003 eV/Å, and found its force constants by perturbation theory, at 300 eV and Γ. They were interpolated to 4×4×4 wavevectors. The long-ranged forces of the Born charges are left out in this cell, and the levels there are smeared by 0.05 eV. A mode's diffusivity sums its couplings to the others by the heat flux, and we gave that sum's delta function a Gaussian's standard deviation of 0.25 meV, which is four spacings of the lower half of the modes. The modes have Bose–Einstein statistics, and the structure is frozen at every temperature. Anharmonicity, the long free paths of sound waves, any electrons' heat and a film's interfaces are left out.", "known_error": "It usually reads low, and it failed its check on changes. For about 35 chalcogenide glasses and films at room temperature, it gave a median of about 0.75 of the measured value, and 0.6 to 1.15 for eight in ten. Most bulk selenides read about 0.7, as did Ge₂Sb₂Te₅, the best-measured film, while one laboratory's films and two Te-rich glasses mostly read high. It followed the changes among bulk Ge–Ga–Se glasses, but among like tellurides it did worse than assuming none. Other temperatures are unchecked, and many such glasses soften or crystallise below 600 K.", "cautions": ["Some of these results are doubtful; see the notes after them."], "at_300_k_w_per_m_k": 0.145, "along_x_y_and_z_at_300_k_w_per_m_k": [0.163, 0.153, 0.12], "by_temperature_w_per_m_k": {"100 K": 0.138, "150 K": 0.142, "200 K": 0.144, "250 K": 0.145, "300 K": 0.145, "400 K": 0.146, "500 K": 0.146, "600 K": 0.146}, "notes_on_the_results": {"cautions": ["In this cell, some interpolated modes away from Γ are imaginary, and are left out.", "Its response to a field was very uneven, or off by over 10% by the program's estimate, so it was run again without the field."]}}, "run_times": ["r²SCAN+rVV10 relaxation, perturbation theory with a field and Allen–Feldman sums in our DFT code (100 atoms): 3,940 s on 16 vCPUs (AMD EPYC).", "r²SCAN+rVV10 relaxation, perturbation theory and Allen–Feldman sums in our DFT code (100 atoms): 3,773 s on 16 vCPUs (AMD EPYC)."]}